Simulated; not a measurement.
{"material": "MoIr₃ on AlGaN₂(0001)", "family": "contacts to nitride semiconductors", "design": {"semiconductor": "AlGaN2", "face": "(0001)", "contact": "MoIr3"}, "name": "MoIr₃ on AlGaN₂(0001)", "semiconductor": "AlGaN2", "semiconductor_face": "(0001)", "contact": "MoIr3", "contact_structure": "relaxed from COD 1523680", "contact_space_group": "P6_3/mmc", "spin": "none, so any magnetic order is left out", "terminating_element": null, "segregated_element": null, "method": "Periodic cells of alternating semiconductor and contact, each with two interfaces and its own orientation of the contact, which takes the strain. The learned potential PET-MAD chose each cell's endings and arrangement. Our DFT code then relaxed all but the semiconductor's middle in r²SCAN (PAW, 480 eV). A barrier joins r²SCAN's Fermi level to the bulk's HSE06 band edges through the electrostatic potential in that middle, with spin–orbit coupling in the valence edge. It is the named face's, and the interface energy is the mean of that face's and the opposite one's. The interface energy is against the bulk semiconductor and the strained contact, whose strain energy is the learned potential's, at the chemical potentials given, which are in the middle of any range that is left free, and against the pure element for any added atoms. That with no reservoir has each cell at the potentials that favour it least, of those that the two crystals allow with the difference between the two mixed elements held as given. A relaxation has settled once its forces are under 0.12 eV/Å and the next step promises under 0.03 eV, or once they are under 0.35 eV/Å and two steps have gained under 0.03 eV.", "check_against_measurements": {"summary": "This method failed its comparison with measurements on such contacts. Against published electron barriers of 13 contacts on GaN and AlN, it was 1.16 eV off (root mean square), though studies of n-type and p-type layers differ by more than that among themselves. Within one study, the difference between two contacts was 1.00 eV off, which is worse than the 0.42 eV of predicting none. AlGaN₂, BN, most compounds and interface energies are unchecked. That comparison came before the search was made to favour stoichiometric faces, and a rerun of most of its cases was still worse than predicting none. The calculated gaps of GaN and AlN are 3.15 and 5.61 eV, against a measured 3.43 (Liu et al., MRS Proceedings) and 6.02 (Physical Review B 82, 075208, 2010). So these values are this method's, and aren't known to be a real contact's.", "properties": {}}, "notes": ["with one cell, the barrier is that of the arrangement found, and another search could give a different one", "across this face the ordered alloy is a stack of pure planes, and each face is tried with only three of its four endings, so which parent compound's layer the contact meets, and a surplus of up to a plane, needn't be a preference", "on this polar face the barrier is rough, as the potential's slope in the semiconductor's middle is followed in a straight line to the face", "every interface is clean and at 0 K; the search lets the outer 3 to 4 Å of each crystal mix, which for a reactive metal can take up most or all of the contact, as that may be only 11 Å thick", "the search is short and can miss the lowest arrangement, and the barriers have no image lowering or band bending", "the k-mesh is shifted to leave out the zone's centre, so states at a band's very edge aren't sampled; a negative barrier means that the Fermi level lies in the band, and its size is rough", "VASP supplied the band edges' small steps from the k-mesh to the true extrema, and the spin–orbit shift", "the two mixed elements' chemical potentials differ as the energies of formation of AlN and GaN do, or as nearly as the contact allows", "in choosing the cells, any more or less N than a stoichiometric face has was priced at whichever end of the semiconductor's range of chemical potentials favours it least", "AlGaN₂ is an ordered crystal, which stands for the alloy with equal parts", "the search could add or remove outer atoms, so the element that meets the contact needn't be the one that usually ends this face"], "electron_barrier_eV": 2.31, "hole_barrier_eV": 1.87, "hse06_band_gap_eV": 4.18, "interface_energy_J_per_m2": 1.7, "interface_energy_with_no_reservoir_J_per_m2": 2.11, "values_are": "means over the cells", "cells_without_a_result": 0, "barrier_standard_error_eV": 0.27, "barrier_standard_error_is": "from the 0.27 eV by which such a contact's cells usually scatter", "chemical_potentials_against_the_elements_eV": {"Al": -2.6, "Ga": -0.65, "N": -0.65, "Mo": -0.72, "Ir": -0.24}, "cells": [{"contact_face": "(0001)", "contact_strains_percent": [-1.0, -1.0], "area_angstrom2": 25.7, "formula": "Al12Ga14Ir21Mo7N24", "electron_barrier_eV": 2.31, "hole_barrier_eV": 1.87, "interface_energy_J_per_m2": 1.7, "rough_electron_barrier_at_the_opposite_face_eV": 2.69, "k_mesh": [6, 6, 1], "largest_force_eV_per_angstrom": 0.091, "relaxation_settled": true, "thickest_mixed_layer_angstrom": 0.0, "contact_atoms": 28, "contact_atoms_over_3.6_angstrom_from_the_semiconductors": 21, "structure_from_the_learned_potential": {"lattice_angstrom": [[0.0, 5.448, 0.0], [-4.718, -2.724, 0.0], [-1.578, 0.899, 37.989]], "species": ["Mo", "Ir", "Ir", "Ir", "Mo", "Ir", "Ir", "Ir", "Ga", "Ga", "N", "N", "N", "Al", "Al", "Al", "N", "N", "N", "Ga", "Ga", "Ga", "N", "N", "N", "Al", "Al", "Al", "N", "N", "N", "Ga", "Ga", "Ga", "N", "N", "N", "Al", "Al", "Al", "N", "N", "N", "Ga", "Ga", "Ga", "N", "N", "N", "Al", "Al", "Al", "N", "N", "N", "Ga", "Ga", "Ga", "Mo", "Ir", "Ir", "Ir", "Ir", "Ir", "Ir", "Mo", "Ir", "Mo", "Ir", "Ir", "Mo", "Ir", "Ir", "Ir", "Ir", "Mo", "Ir", "Ir"], "cartesian_positions_angstrom": [[-1.576, -0.908, -13.966], [-3.933, -2.277, -13.914], [-1.584, 1.815, -13.914], [-3.933, 0.455, -13.915], [-3.147, 1.813, -11.768], [-3.15, -0.911, -11.714], [-0.791, 0.453, -11.712], [-0.788, 3.179, -11.714], [-1.578, -0.911, -9.787], [-0.004, 1.81, -9.756], [-1.572, 4.539, -7.9], [0.0, 1.814, -7.882], [-3.145, 1.815, -7.855], [-4.669, 2.69, -7.316], [-1.625, 2.697, -7.316], [-3.141, 0.058, -7.316], [-3.145, -0.011, -5.423], [-0.012, 0.006, -5.423], [-1.564, 2.731, -5.422], [-4.719, -0.907, -4.755], [-1.573, 4.54, -4.752], [-3.146, 1.817, -4.774], [-4.718, -0.908, -2.798], [-1.573, 4.54, -2.798], [-3.145, 1.816, -2.798], [-3.145, 0.0, -2.226], [0.0, 0.0, -2.226], [-1.573, 2.724, -2.226], [-3.145, 0.0, -0.334], [0.0, 0.0, -0.334], [-1.573, 2.724, -0.334], [-4.718, -0.908, 0.334], [-1.573, 4.54, 0.334], [-3.145, 1.816, 0.334], [-4.718, -0.908, 2.3], [-1.573, 4.54, 2.3], [-3.145, 1.816, 2.3], [-3.145, 0.0, 2.872], [0.0, 0.0, 2.872], [-1.573, 2.724, 2.872], [-3.146, 0.001, 4.772], [-0.001, 0.001, 4.762], [-1.574, 2.725, 4.769], [-4.721, -0.912, 5.43], [-1.568, 4.542, 5.43], [-3.149, 1.821, 5.43], [-0.003, 1.807, 7.395], [-3.152, 1.825, 7.395], [-1.563, 4.542, 7.395], [-3.145, 0.001, 7.94], [-1.572, 2.725, 7.958], [-0.0, 0.001, 7.993], [-3.146, 0.002, 9.808], [-1.574, 2.726, 9.847], [-0.002, 0.001, 9.934], [-4.702, -0.872, 10.57], [-1.613, -0.909, 10.57], [-3.124, 1.786, 10.57], [-4.722, 2.714, 13.019], [-2.381, 1.348, 13.009], [-2.354, -1.357, 13.009], [-4.713, -0.029, 13.01], [-3.154, 2.709, 15.179], [-0.793, 4.077, 15.179], [-0.788, 1.349, 15.181], [-3.15, -0.012, 15.154], [-2.36, 1.349, 17.401], [-4.723, 2.712, 17.416], [-2.366, 4.071, 17.402], [-0.01, 2.717, 17.402], [-3.152, -0.011, 19.614], [-0.793, 1.354, 19.618], [-3.15, 2.711, 19.618], [-0.797, 4.071, 19.618], [-2.364, 1.354, 21.835], [-4.724, 2.713, 21.815], [-2.364, 4.072, 21.836], [-0.014, 2.714, 21.837]]}, "structure_relaxed_in_r2scan": {"lattice_angstrom": [[0.0, 5.448, 0.0], [-4.718, -2.724, 0.0], [-1.576, 0.899, 37.93]], "species": ["Mo", "Ir", "Ir", "Ir", "Mo", "Ir", "Ir", "Ir", "Ga", "Ga", "N", "N", "N", "Al", "Al", "Al", "N", "N", "N", "Ga", "Ga", "Ga", "N", "N", "N", "Al", "Al", "Al", "N", "N", "N", "Ga", "Ga", "Ga", "N", "N", "N", "Al", "Al", "Al", "N", "N", "N", "Ga", "Ga", "Ga", "N", "N", "N", "Al", "Al", "Al", "N", "N", "N", "Ga", "Ga", "Ga", "Mo", "Ir", "Ir", "Ir", "Ir", "Ir", "Ir", "Mo", "Ir", "Mo", "Ir", "Ir", "Mo", "Ir", "Ir", "Ir", "Ir", "Mo", "Ir", "Ir"], "cartesian_positions_angstrom": [[-1.577, -0.912, -13.914], [-3.919, -2.29, -13.914], [-1.6, 1.814, -13.914], [-3.929, 0.468, -13.913], [-3.146, 1.817, -11.77], [-3.155, -0.905, -11.713], [-0.786, 0.454, -11.726], [-0.788, 3.169, -11.713], [-1.571, -0.909, -9.775], [-0.002, 1.811, -9.743], [-1.573, 4.539, -7.894], [-0.001, 1.814, -7.876], [-3.146, 1.815, -7.864], [-4.668, 2.689, -7.316], [-1.628, 2.696, -7.317], [-3.142, 0.06, -7.317], [-3.145, -0.01, -5.422], [-0.01, 0.004, -5.421], [-1.566, 2.729, -5.422], [-4.718, -0.908, -4.758], [-1.573, 4.54, -4.756], [-3.146, 1.816, -4.771], [-4.718, -0.908, -2.798], [-1.573, 4.54, -2.798], [-3.145, 1.816, -2.798], [-3.145, 0.0, -2.226], [0.0, 0.0, -2.226], [-1.573, 2.724, -2.226], [-3.145, 0.0, -0.334], [0.0, 0.0, -0.334], [-1.573, 2.724, -0.334], [-4.718, -0.908, 0.334], [-1.573, 4.54, 0.334], [-3.145, 1.816, 0.334], [-4.718, -0.908, 2.3], [-1.573, 4.54, 2.3], [-3.145, 1.816, 2.3], [-3.145, 0.0, 2.872], [0.0, 0.0, 2.872], [-1.573, 2.724, 2.872], [-3.146, -0.0, 4.774], [-0.0, -0.0, 4.761], [-1.573, 2.724, 4.772], [-4.72, -0.916, 5.43], [-1.566, 4.542, 5.43], [-3.152, 1.821, 5.43], [-0.002, 1.8, 7.396], [-3.157, 1.824, 7.396], [-1.559, 4.544, 7.396], [-3.146, -0.001, 7.938], [-1.573, 2.722, 7.951], [-0.0, -0.001, 8.014], [-3.146, -0.001, 9.801], [-1.573, 2.721, 9.827], [-0.001, -0.002, 9.982], [-4.707, -0.847, 10.564], [-1.635, -0.932, 10.563], [-3.096, 1.772, 10.567], [-4.728, 2.715, 12.976], [-2.407, 1.373, 13.025], [-2.323, -1.35, 13.018], [-4.722, -0.055, 13.023], [-3.156, 2.722, 15.2], [-0.784, 4.08, 15.2], [-0.799, 1.346, 15.2], [-3.154, -0.018, 15.117], [-2.361, 1.357, 17.398], [-4.72, 2.721, 17.38], [-2.361, 4.069, 17.392], [-0.014, 2.718, 17.393], [-3.154, -0.015, 19.588], [-0.792, 1.366, 19.606], [-3.139, 2.718, 19.607], [-0.8, 4.066, 19.605], [-2.359, 1.358, 21.797], [-4.718, 2.723, 21.795], [-2.359, 4.07, 21.804], [-0.013, 2.719, 21.805]]}}], "notes_on_the_results": {"notes": ["the search could add or remove atoms at the chemical potentials given, as if from a reservoir, and the interface energy includes what that gained; had the two crystals been their only source, with pure elements left over or the alloy's proportions shifted, the same cells would give 2.11 J/m², or less if those elements reacted in turn"]}, "run_times": ["structure search with the learned potential PET-MAD (78 atoms): 490 s on 16 vCPUs (AMD EPYC).", "r²SCAN relaxation in our DFT code (78 atoms): 130 s on 16 vCPUs (AMD EPYC).", "r²SCAN single point in our DFT code (78 atoms): 329 s on 16 vCPUs (AMD EPYC)."]}